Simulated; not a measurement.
{"material": "amorphous SiO₂/largely crystalline HfO₂ with an oxide layer of 50% Mo and 50% Zr", "family": "dipole layers between amorphous silica and largely crystalline hafnia", "design": {"dopant": "Zr", "codopant": "Mo", "share": 50}, "added_cations_1e14_per_cm2": {"Mo": 3.63, "Zr": 3.63}, "method": "Learned potentials made this structure. NEP89 quenched the two films, and PET-MAD relaxed them, and then, with every mass set to 25 u, melted the middle of the stack at 5000 K, held it at 3200 K for 4.5 ps, cooled it to 1400 K in 9 ps and then to 100 K, and relaxed it. r²SCAN at 500 eV (PAW, Γ point, dipole correction) then relaxed it for up to 12 steps, towards 0.12 eV/Å. Atoms tagged 0 stayed where the potentials put them, and those tagged 2 moved as one body. The undoped stacks' and crystalline oxides' values were calculated beforehand in the DFT code, with the same PAW files. A threshold shift is the vacuum step of a blank, which is the same stack with a layer of HfO₂, less this stack's.", "check_against_measurements": "This method missed its check: for six elements, differences between mean shifts were 0.32 V off, where 0.25 was allowed and predicting no change gives 0.44. That supports a large change's direction, and not its size. The other quantities are unchecked. No measured shift was compared for Mo. No measured shift was compared for Zr.", "limits": "There is no silicon channel, gate metal or fixed charge, and the layer was put at the interface by hand. The potentials have no explicit long-range electrostatics. PET-MAD's energies favour large dipoles more than r²SCAN's do, so it probably exaggerates differences between layers. The slab's free faces can set its gap. The melt's height is fixed by an assumed volume for each oxide, which the added thickness mostly repeats.", "note": "This is one small glass. Its step scatters from glass to glass by 0.6 to 1.2 V, depending on the layer, so only the mean of many is a prediction. A state's shares are as the DFT code divides it among the atoms, and another division would give other shares.", "zero_of_the_shifts": "The blank only adds HfO₂ to HfO₂, which should shift nothing, yet its vacuum step lies 0.26 ± 0.05 V from that of the stack with no layer, for an unknown cause. So the zero of these shifts is unsure by about that much, and those from the blank were mostly more negative than the measured ones. This layer's mean shift is negative from the blank and positive from the stack with no layer, so the calculation doesn't show which way it moves a threshold.", "threshold_shift_of_all_cells_V": {"mean": -0.153, "standard_error": 0.071, "cells": 123, "mean_from_the_stack_with_no_layer": 0.115}, "r2SCAN": {"vacuum_step_hafnia_less_silica_eV": -0.619, "slab_gap_eV": 2.859, "highest_filled_state_shares": {"O": 0.94, "Si": 0.0, "Hf": 0.03, "Mo": 0.01, "Zr": 0.02}, "lowest_empty_state_shares": {"O": 0.4, "Si": 0.01, "Hf": 0.04, "Mo": 0.53, "Zr": 0.02}, "threshold_shift_V": -0.155, "largest_force_left_eV_per_angstrom": 0.29, "dopants": {"Mo": {"effective_coordination_number": 3.87, "oxygen_bond_angstrom": 1.778, "share_of_its_oxygens_on_Si": 0.12, "share_of_its_oxygens_on_Hf": 0.44}, "Zr": {"effective_coordination_number": 5.16, "oxygen_bond_angstrom": 2.097, "share_of_its_oxygens_on_Si": 0.29, "share_of_its_oxygens_on_Hf": 0.57}}, "Si_O_Si_bridges": 44, "oxygens_on_one_Si": 8, "O_O_bonds": 0}, "structure_from_the_learned_potentials": {"cell_angstrom": [10.5, 10.5, 30.0], "elements": "O O O O O O Si O O O O Si O Si O O O O O O Si Si O O O Si O O Si Si O O Si O O O Si Si O O O Si O Si O Si O O O O O Si Si Si O O Si Si O Si O Si O Si O O O Si O O O Si O O O Hf O O O Hf Hf Hf O O O Hf Hf O O O O O O O O O O O Hf O O Hf O Hf O Hf O O Hf Hf O O Hf O O Hf Hf Hf O O O O O Hf Hf Hf O O O O O O Hf O O O Hf Hf O O Hf Hf O O O O O O O O O O Mo O Mo Zr O Mo O O Zr Zr O Zr O O O O O Mo O O", "tags": "1000110101101101010001000110101111010011010010111001100011011011001000101211222212112122121222211111122121122121211221122221211112122112111222121111111111111111111111111111", "positions_angstrom": [[10.167, 5.182, 12.804], [0.661, 9.747, 8.219], [6.392, 0.08, 5.954], [7.056, 6.276, 7.844], [9.422, 1.408, 11.901], [6.539, 4.533, 9.809], [3.548, 4.322, 8.466], [1.223, 0.473, 12.765], [1.014, 5.761, 5.596], [1.58, 9.282, 10.576], [4.758, 1.023, 13.302], [2.032, 4.522, 5.895], [6.867, 7.993, 10.728], [7.598, 8.898, 9.622], [0.21, 8.219, 6.101], [8.524, 2.149, 9.526], [8.786, 9.761, 6.944], [3.543, 5.351, 9.706], [6.623, 9.384, 8.368], [3.448, 2.837, 9.113], [7.683, 5.137, 8.774], [5.829, 2.037, 12.71], [4.848, 4.446, 7.496], [6.923, 8.059, 6.018], [3.56, 4.6, 5.243], [3.413, 5.812, 11.24], [8.051, 7.018, 13.393], [0.083, 6.417, 8.007], [1.524, 10.378, 9.447], [8.781, 2.547, 7.968], [8.944, 8.144, 9.094], [5.062, 5.838, 11.739], [1.102, 9.702, 13.766], [2.569, 9.542, 14.44], [0.452, 0.403, 5.84], [0.939, 2.976, 12.206], [10.4, 6.648, 6.397], [6.131, 1.59, 6.521], [2.403, 4.976, 12.144], [0.397, 6.98, 10.602], [1.228, 3.154, 5.446], [1.108, 4.383, 12.959], [7.602, 1.926, 7.08], [0.953, 1.858, 6.407], [2.902, 7.314, 11.396], [5.069, 4.354, 5.89], [8.793, 5.697, 9.819], [6.888, 1.473, 11.642], [5.255, 3.337, 11.882], [2.431, 1.623, 7.016], [10.278, 2.245, 7.461], [0.528, 1.505, 11.755], [8.247, 1.207, 10.825], [3.51, 1.493, 8.208], [5.62, 2.829, 5.569], [5.017, 1.381, 7.675], [9.847, 6.841, 9.391], [8.65, 5.48, 13.312], [8.871, 6.285, 5.911], [6.174, 4.566, 11.386], [0.906, 1.197, 10.188], [7.275, 6.494, 6.252], [8.976, 1.96, 15.524], [1.407, 7.952, 11.406], [2.263, 4.556, 7.507], [8.531, 4.134, 7.836], [8.208, 10.199, 10.333], [10.399, 9.663, 6.773], [6.222, 5.468, 5.497], [3.064, 0.186, 9.018], [0.853, 8.336, 12.874], [7.186, 9.444, 6.833], [9.89, 7.145, 18.768], [4.049, 10.268, 24.745], [7.931, 0.081, 17.084], [9.237, 2.916, 20.606], [9.285, 2.621, 22.743], [7.545, 7.828, 24.699], [7.551, 10.27, 24.748], [5.796, 3.869, 24.327], [5.857, 2.69, 20.526], [7.548, 1.21, 23.222], [7.51, 3.944, 20.822], [8.671, 8.226, 16.163], [4.046, 2.575, 24.694], [7.315, 6.695, 15.586], [4.051, 6.455, 23.221], [9.298, 0.091, 22.934], [7.437, 6.006, 17.389], [4.045, 5.018, 24.753], [0.459, 1.429, 21.061], [2.291, 2.615, 22.742], [0.551, 5.015, 24.757], [9.293, 7.869, 22.742], [5.8, 0.092, 22.93], [7.794, 6.691, 20.885], [2.704, 9.726, 18.733], [0.727, 7.169, 16.269], [2.189, 2.741, 20.623], [7.462, 9.237, 20.756], [0.445, 6.73, 21.099], [5.8, 9.12, 24.32], [5.794, 2.618, 22.739], [3.967, 5.796, 18.912], [7.546, 5.02, 24.757], [0.707, 5.453, 19.448], [9.45, 1.797, 18.799], [0.541, 2.573, 24.698], [9.295, 3.87, 24.332], [5.71, 8.187, 20.685], [5.8, 5.339, 22.937], [5.433, 4.376, 19.453], [7.548, 6.458, 23.227], [0.696, 4.666, 17.477], [4.011, 6.678, 21.093], [2.302, 9.117, 24.32], [0.552, 6.452, 23.225], [7.516, 0.205, 19.257], [1.932, 1.77, 18.956], [2.307, 7.864, 22.735], [7.54, 2.577, 24.7], [4.055, 7.826, 24.693], [9.299, 5.343, 22.945], [2.445, 8.159, 20.688], [4.048, 1.206, 23.22], [9.351, 8.191, 20.621], [4.499, 10.338, 16.344], [7.667, 1.395, 21.019], [0.44, 3.981, 20.83], [0.556, 7.823, 24.692], [4.077, 9.251, 20.877], [2.3, 5.337, 22.935], [9.299, 9.122, 24.325], [1.557, 4.334, 14.499], [9.181, 4.415, 18.993], [0.549, 10.264, 24.75], [7.25, 5.433, 19.341], [2.192, 3.84, 16.292], [4.029, 1.929, 21.056], [2.296, 0.089, 22.931], [0.547, 1.205, 23.224], [2.297, 3.869, 24.327], [0.502, 9.68, 17.31], [5.801, 7.868, 22.735], [4.138, 7.785, 17.406], [6.527, 2.708, 14.058], [5.734, 5.301, 15.103], [4.119, 2.925, 15.716], [7.371, 10.478, 14.375], [4.854, 8.952, 12.468], [5.913, 8.03, 14.631], [8.474, 5.108, 14.886], [4.229, 9.44, 17.84], [6.828, 3.294, 16.808], [8.662, 0.225, 15.477], [0.654, 0.284, 19.217], [5.747, 6.867, 19.197], [10.186, 8.113, 17.181], [2.596, 4.493, 19.741], [6.204, 1.658, 18.933], [6.163, 7.58, 12.542], [9.729, 3.177, 17.232], [0.843, 2.36, 16.574], [4.541, 9.758, 14.237], [3.516, 5.019, 17.181], [7.488, 4.813, 12.296], [9.291, 9.666, 19.176], [0.744, 9.277, 20.639], [5.774, 9.521, 18.831], [5.762, 3.567, 15.499], [2.2, 6.923, 19.1], [10.275, 9.974, 14.704]]}, "structure_after_r2SCAN": {"cell_angstrom": [10.5, 10.5, 30.0], "elements": "O O O O O O Si O O O O Si O Si O O O O O O Si Si O O O Si O O Si Si O O Si O O O Si Si O O O Si O Si O Si O O O O O Si Si Si O O Si Si O Si O Si O Si O O O Si O O O Si O O O Hf O O O Hf Hf Hf O O O Hf Hf O O O O O O O O O O O Hf O O Hf O Hf O Hf O O Hf Hf O O Hf O O Hf Hf Hf O O O O O Hf Hf Hf O O O O O O Hf O O O Hf Hf O O Hf Hf O O O O O O O O O O Mo O Mo Zr O Mo O O Zr Zr O Zr O O O O O Mo O O", "tags": "1000110101101101010001000110101111010011010010111001100011011011001000101211222212112122121222211111122121122121211221122221211112122112111222121111111111111111111111111111", "positions_angstrom": [[10.252, 5.069, 12.81], [0.661, 9.747, 8.219], [6.392, 0.08, 5.954], [7.056, 6.276, 7.844], [9.43, 1.382, 11.871], [6.536, 4.522, 9.774], [3.548, 4.322, 8.466], [1.281, 0.46, 12.637], [1.014, 5.761, 5.596], [1.652, 9.209, 10.514], [4.596, 1.013, 13.126], [2.032, 4.522, 5.895], [6.89, 7.975, 10.662], [7.628, 8.905, 9.595], [0.21, 8.219, 6.101], [8.521, 2.158, 9.52], [8.786, 9.761, 6.944], [3.577, 5.342, 9.706], [6.623, 9.384, 8.368], [3.448, 2.837, 9.113], [7.683, 5.137, 8.774], [5.718, 2.002, 12.603], [4.848, 4.446, 7.496], [6.923, 8.059, 6.018], [3.56, 4.6, 5.243], [3.472, 5.754, 11.257], [8.017, 6.788, 13.29], [0.083, 6.417, 8.007], [1.539, 10.339, 9.433], [8.781, 2.547, 7.968], [8.98, 8.149, 9.09], [5.134, 5.806, 11.736], [1.122, 9.703, 13.642], [2.559, 9.573, 14.383], [0.452, 0.403, 5.84], [0.99, 2.962, 11.999], [10.4, 6.648, 6.397], [6.131, 1.59, 6.521], [2.484, 4.932, 12.181], [0.438, 6.925, 10.58], [1.228, 3.154, 5.446], [1.197, 4.248, 12.936], [7.602, 1.926, 7.08], [0.953, 1.858, 6.407], [2.959, 7.257, 11.389], [5.069, 4.354, 5.89], [8.787, 5.702, 9.821], [6.862, 1.489, 11.593], [5.202, 3.319, 11.772], [2.431, 1.623, 7.016], [10.278, 2.245, 7.461], [0.533, 1.485, 11.667], [8.234, 1.213, 10.81], [3.51, 1.493, 8.208], [5.62, 2.829, 5.569], [5.017, 1.381, 7.675], [9.859, 6.829, 9.394], [8.7, 5.27, 13.245], [8.871, 6.285, 5.911], [6.208, 4.504, 11.356], [0.854, 1.14, 10.107], [7.275, 6.494, 6.252], [8.769, 2.015, 14.671], [1.468, 7.894, 11.362], [2.263, 4.556, 7.507], [8.531, 4.134, 7.836], [8.213, 10.204, 10.316], [10.399, 9.663, 6.773], [6.222, 5.468, 5.497], [3.064, 0.186, 9.018], [0.903, 8.305, 12.807], [7.186, 9.444, 6.833], [9.837, 7.315, 18.285], [4.004, 10.504, 24.181], [7.911, 0.36, 16.54], [9.177, 3.101, 20.071], [9.241, 2.857, 22.179], [7.501, 8.064, 24.135], [7.507, 10.506, 24.183], [5.752, 4.105, 23.763], [5.753, 2.78, 19.982], [7.503, 1.446, 22.658], [7.4, 4.055, 20.346], [8.53, 8.345, 15.836], [4.002, 2.811, 24.13], [7.321, 6.737, 15.341], [4.007, 6.691, 22.657], [9.254, 0.327, 22.369], [7.601, 5.991, 17.061], [4.001, 5.254, 24.189], [0.486, 1.627, 20.417], [2.247, 2.851, 22.178], [0.507, 5.251, 24.193], [9.249, 8.105, 22.178], [5.756, 0.328, 22.366], [7.658, 6.89, 20.397], [2.58, 10.223, 18.349], [0.555, 7.241, 15.753], [2.124, 2.964, 20.076], [7.565, 9.45, 20.256], [0.384, 6.955, 20.576], [5.756, 9.356, 23.755], [5.75, 2.854, 22.175], [3.871, 5.993, 18.425], [7.502, 5.256, 24.193], [0.618, 5.64, 18.98], [9.212, 1.989, 18.319], [0.497, 2.809, 24.134], [9.251, 4.106, 23.768], [5.877, 8.292, 20.061], [5.755, 5.575, 22.373], [5.321, 4.456, 18.915], [7.504, 6.694, 22.663], [0.544, 4.755, 17.06], [3.979, 6.984, 20.536], [2.258, 9.353, 23.756], [0.508, 6.688, 22.661], [7.546, 0.409, 18.718], [1.863, 2.264, 18.196], [2.263, 8.1, 22.171], [7.496, 2.813, 24.136], [4.011, 8.062, 24.129], [9.255, 5.579, 22.381], [2.432, 8.448, 20.083], [4.004, 1.442, 22.656], [9.399, 8.45, 20.068], [4.597, 10.61, 16.161], [7.593, 1.586, 20.472], [0.392, 4.167, 20.361], [0.512, 8.059, 24.128], [4.219, 9.444, 19.876], [2.255, 5.573, 22.371], [9.255, 9.358, 23.761], [1.671, 3.971, 14.428], [9.117, 4.614, 18.616], [0.505, 10.5, 24.186], [7.166, 5.516, 18.942], [2.052, 3.578, 16.357], [3.923, 2.083, 20.524], [2.252, 0.325, 22.367], [0.503, 1.441, 22.66], [2.253, 4.105, 23.763], [0.629, 9.747, 16.821], [5.756, 8.104, 22.171], [3.995, 8.209, 17.195], [6.335, 2.672, 13.986], [5.728, 5.24, 15.076], [4.215, 2.889, 15.906], [7.167, 10.332, 13.902], [4.809, 8.976, 12.365], [5.853, 7.988, 14.508], [8.538, 4.914, 14.829], [4.292, 9.805, 17.723], [7.052, 3.281, 16.692], [8.526, 0.329, 14.899], [0.611, 0.556, 18.53], [5.715, 6.933, 18.619], [10.146, 8.276, 16.707], [2.532, 4.762, 19.361], [5.875, 1.528, 18.5], [6.12, 7.637, 12.446], [9.359, 3.538, 16.652], [0.303, 2.39, 16.185], [4.533, 9.79, 14.169], [3.263, 5.134, 16.809], [7.566, 4.562, 12.23], [9.316, 9.842, 18.516], [0.692, 9.519, 20.062], [6.09, 9.462, 18.23], [5.789, 3.526, 15.499], [2.096, 7.158, 18.605], [10.203, 9.966, 14.435]]}, "run_times": ["melt and quench of 2 cells with the learned potential PET-MAD, 64 runs (172 atoms): 2,144 to 6,633 s each on 4 vCPUs (AMD EPYC, Intel Xeon).", "r²SCAN relaxation, 127 runs (172 atoms): 118 to 975 s each on 16 vCPUs (AMD EPYC, Intel Xeon).", "HSE06 single point, 4 runs (172 atoms): 532 to 841 s each on 16 vCPUs (AMD EPYC)."]}